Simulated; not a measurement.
{"formula": "RhSb3", "space_group": "Im-3", "property": "relaxed structure and ground state", "method": {"name": "revTPSS", "program": "VASP 6.6.1", "in_general": "The crystal is relaxed with density functional theory in VASP, a plane-wave PAW code, using revTPSS, a meta-GGA functional, with spin. DFT starts from a learned potential's guess (PET-MAD or PET-OMat) where that lies near the starting structure, and from the starting structure too where the guess goes far. A few collinear magnetic orders are tried wherever a moment survives, and the relaxation keeps the starting symmetry unless such an order lowers it. All this is at 0 K, for perfectly ordered crystals, without zero-point energy, spin–orbit coupling, a Hubbard U or long-range dispersion forces. VASP gives the energies, forces and stresses, and our own optimiser moves the atoms and the cell, with the stress corrected for the finite cutoff.", "caveats": ["In our tests this functional took one or more elements, which it isn't run on, to energies that seem too low by over 0.1 eV per atom. A compound could do the same."]}, "structure": {"cell": {"a": 9.258}, "sites": [["Rh", "8c", 0.25, 0.25, 0.25], ["Sb", "24g", 0, 0.1552, 0.3401]], "relaxed_in": "revTPSS", "starting_structure": "a measured one from the Crystallography Open Database", "before_relaxation": {"space_group": "Im-3", "cell": {"a": 9.232}, "sites": [["Rh", "8c", 0.25, 0.25, 0.25], ["Sb", "24g", 0, 0.1517, 0.342]]}}, "values": {"volume_Å3_per_atom": 24.8, "density_g_per_cm3": 7.84, "formation_energy_eV_per_atom": -0.384, "band_gap_eV": 0.0, "magnetic_order": "none"}, "measured": ["Measured at an unlisted temperature: a = 9.232 Å (Acta Chemica Scandinavica A 28, 99, 1974; COD 9015265). The relaxed volume is 0.8% larger. In the measured cell, the relaxed fractional coordinates put every atom within 0.04 Å of its measured place."], "notes_on_the_results": {"notes": ["Relaxed RhSb₃: space group Im-3, 16 atoms in the primitive cell, 24.80 Å³ per atom, 7.84 g/cm³", "Neighbours: Rh has 6 Sb at 2.61 Å [octahedron, angles 85 to 95°]. Sb has 2 Rh at 2.61 Å (125° apart) and 2 Sb at 2.87 and 2.96 Å.", "Formation energy: −0.384 eV per atom, from fcc Rh (space group Fm-3m) and rhombohedral Sb (space group R-3m).", "Magnetism: no moments survive from a start with parallel spins.", "Band gap (revTPSS): none, or under 0.05 eV, as the valence and conduction bands touch or nearly do. The density of states at the Fermi level, averaged over about 0.1 eV, is under 0.02 per eV per atom."]}, "run_times": {"this_calculation": ["VASP, revTPSS single point (16 atoms, 3×3×3 k-mesh, spin-polarised, light settings): 3.2 h on 4 vCPUs (AMD EPYC).", "VASP, revTPSS single point (16 atoms, 5×5×5 k-mesh): 6.2 min on 16 vCPUs (Intel Xeon).", "The learned potential PET-OMat, finite-difference Hessian to precondition DFT's relaxation, 2 runs (16 atoms): 13 to 15 s each on 4 vCPUs (AMD EPYC).", "VASP, revTPSS relaxation, 2 runs (16 atoms, 3 steps): 8.2 min (4×4×4 k-mesh) and 21 min (5×5×5 k-mesh) on 16 vCPUs (AMD EPYC).", "VASP, revTPSS single point with band energies (16 atoms, 5×5×5 k-mesh, bands at 99 k-points): 54 min on 16 vCPUs (Intel Xeon).", "Together these used 37 vCPU-hours."]}}